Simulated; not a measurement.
{"formula": "Rb2MoS4", "space_group": "Pnma", "property": "electric field gradients and quadrupole couplings", "method": {"name": "r²SCAN+rVV10", "program": "dft", "known_error": "In our tests on 74 crystals, 83 quadrupole couplings of various elements lay typically 10% from the measured ones, and within 25% four times in five, though small ones can be far off."}, "notes": ["The gradients are for atoms at rest. Vzz is the tensor's principal value of largest size. A coupling is the size of eQVzz/h, for the isotope's tabulated quadrupole moment Q (Stone, IAEA, INDC(NDS)-0833, 2021). A site's number counts its element's sites in the structure's order.", "The remaining notes are on the crystal's structure and ground state.", "The gap in r²SCAN+rVV10 is typically 20 to 30% too narrow, by our tests."], "structure": {"cell": {"a": 9.619, "b": 6.964, "c": 12.34}, "sites": [["Rb", "4c", 0.0413, 0.25, 0.1654], ["Rb", "4c", 0.3404, 0.25, 0.8909], ["Mo", "4c", 0.2513, 0.25, 0.5733], ["S", "4c", 0.2128, 0.25, 0.3988], ["S", "4c", 0.4757, 0.25, 0.6084], ["S", "8d", 0.1544, 0.5032, 0.6446]], "relaxed_in": "r²SCAN+rVV10", "starting_structure": "a measured one from the Crystallography Open Database"}, "values": {"sites": {"Rb1": {"Vzz_1e21_V_per_m2": -2.63, "asymmetry": 0.16, "Vzz_axis": "towards a neighbouring S", "isotope": "87Rb", "quadrupole_coupling_size_MHz": 8.5, "highest_NQR_line_MHz": 4.27}, "Rb2": {"Vzz_1e21_V_per_m2": -0.8, "asymmetry": 0.78, "Vzz_axis": "along b (towards a neighbouring S)", "isotope": "87Rb", "quadrupole_coupling_size_MHz": 2.6, "highest_NQR_line_MHz": 1.42}, "Mo": {"Vzz_1e21_V_per_m2": 1.23, "asymmetry": 0.5, "isotope": "95Mo", "quadrupole_coupling_size_MHz": 0.653, "highest_NQR_line_MHz": 0.188}, "S1": {"Vzz_1e21_V_per_m2": 1.49, "asymmetry": 0.26, "isotope": "33S", "quadrupole_coupling_size_MHz": 2.49, "highest_NQR_line_MHz": 1.26}, "S2": {"Vzz_1e21_V_per_m2": 1.61, "asymmetry": 0.02, "isotope": "33S", "quadrupole_coupling_size_MHz": 2.71, "highest_NQR_line_MHz": 1.35}, "S3": {"Vzz_1e21_V_per_m2": 0.74, "asymmetry": 0.61, "isotope": "33S", "quadrupole_coupling_size_MHz": 1.25, "highest_NQR_line_MHz": 0.662}}}, "ground_state": {"method": "r²SCAN+rVV10", "program": "dft", "energy_above_hull_meV_per_atom": 0, "magnetic_order": "none"}, "run_times": {"this_property": ["r²SCAN+rVV10 single point with electric field gradients (28 atoms, 48 k-points): 21 s on 16 vCPUs (AMD EPYC)."]}}